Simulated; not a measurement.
{"formula": "AgSnTeS4", "space_group": "Imma", "property": "Mössbauer parameters", "of": {"nucleus": "119Sn"}, "method": {"name": "r²SCAN", "program": "dft", "known_error": "In our tests its isomer shifts missed 27 measured ones by 0.12 mm/s on average, and its splittings were typically a quarter off, and too large for tin(II)."}, "notes": ["The parameters are for atoms at rest. Velocities are for the γ ray of 23.87 keV. The splitting has the sign of eQVzz, for the excited level's tabulated quadrupole moment Q of −132 mb (Stone, IAEA, INDC(NDS)-0833, 2021).", "The isomer shift is against CaSnO₃ or SnO₂, from the density at the nucleus by a straight line that is fitted to the measured shifts of 27 sites. How well it ranks similar crystals hasn't been tested.", "Spin–orbit coupling is left out, which can move the gradients at and beside Sn and Te. In our tests it moved some heavy elements' by next to nothing, and Bi's in Bi₂Se₃ by over half.", "Where the asymmetry is near 1, the signs and Vzz's axis say little."], "structure": {"cell": {"a": 7.682, "b": 8.266, "c": 10.599}, "sites": [["Ag", "4e", 0, 0.25, 0.6415], ["Sn", "4c", 0.25, 0.25, 0.25], ["Te", "4a", 0, 0, 0], ["S", "8h", 0, 0.0252, 0.2516], ["S", "8i", 0.232, 0.25, -0.0017]], "relaxed_in": "r²SCAN", "starting_structure": "a calculated one from the Alexandria database"}, "values": {"sites": {"Sn": {"isomer_shift_mm_per_s": 2.24, "quadrupole_splitting_mm_per_s": 0.15, "Vzz_1e21_V_per_m2": -1.63, "asymmetry": 0.91, "Vzz_axis": "at 21° to its shortest bond (to S)"}}}, "ground_state": {"method": "r²SCAN", "program": "dft", "energy_above_hull_meV_per_atom": 122, "magnetic_order": "none"}, "notes_on_the_results": {"notes": ["By Löwdin's projections, Sn's valence shell holds 1.46 s and 1.86 p electrons, of which the p orbital along the axis of Vzz holds 0.63 electrons, and the two across it 0.61 each on average. These counts move charge from anions to cations, so they compare only between sites with like neighbours, and to about 0.03 electron. In our tests an imbalance of under 0.2 electron followed the gradient poorly. In a few test crystals an s electron was worth about +3.6 mm/s of shift, and a p electron −0.4."]}, "run_times": {"this_property": ["r²SCAN single point with electric field gradients, 2 runs (14 atoms): 11 s (288 k-points) and 14 s (576 k-points) on 16 vCPUs (AMD EPYC).", "r²SCAN single point (14 atoms, 288 k-points): 32 s on 16 vCPUs (AMD EPYC).", "Together these used 15 vCPU-minutes."]}}